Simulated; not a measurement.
{"formula": "Mg6ZnBi", "space_group": "Amm2", "property": "electric field gradients and quadrupole couplings", "method": {"name": "r²SCAN", "program": "dft", "known_error": "In our tests on 74 crystals, 83 quadrupole couplings of various elements lay typically 10% from the measured ones, and within 25% four times in five, though small ones can be far off."}, "notes": ["The gradients are for atoms at rest. Vzz is the tensor's principal value of largest size. A coupling is the size of eQVzz/h, for the isotope's tabulated quadrupole moment Q (Stone, IAEA, INDC(NDS)-0833, 2021, and for Bi arXiv:2503.19488). A site's number counts its element's sites in the structure's order. The gradients are calculated with harder PAW data than usual, which can change the gradients at elements other than Bi by about a tenth.", "Spin–orbit coupling is left out, which can move the gradients at and beside Bi. In our tests it moved some heavy elements' by next to nothing, and Bi's in Bi₂Se₃ by over half."], "caution": "Some of these results are doubtful; see the notes after them.", "values": {"sites": {"Mg1": {"Vzz_1e21_V_per_m2": -0.49, "asymmetry": 0.65, "isotope": "25Mg", "quadrupole_coupling_size_MHz": 2.35, "highest_NQR_line_MHz": 0.659}, "Mg2": {"Vzz_1e21_V_per_m2": 0.11, "asymmetry": 0.46, "isotope": "25Mg", "quadrupole_coupling_size_MHz": 0.512, "highest_NQR_line_MHz": 0.148}, "Mg3": {"Vzz_1e21_V_per_m2": -0.57, "asymmetry": 0.21, "isotope": "25Mg", "quadrupole_coupling_size_MHz": 2.74, "highest_NQR_line_MHz": 0.816}, "Mg4": {"Vzz_1e21_V_per_m2": 0.62, "asymmetry": 0.76, "isotope": "25Mg", "quadrupole_coupling_size_MHz": 2.99, "highest_NQR_line_MHz": 0.822}, "Zn": {"Vzz_1e21_V_per_m2": 4.1, "asymmetry": 0.27, "isotope": "67Zn", "quadrupole_coupling_size_MHz": 12.1, "highest_NQR_line_MHz": 3.58}, "Bi": {"Vzz_1e21_V_per_m2": -7.31, "asymmetry": 0.25, "Vzz_axis": "along c", "isotope": "209Bi", "quadrupole_coupling_size_MHz": 74.6, "highest_NQR_line_MHz": 12.4}}}, "structure": {"cell": {"a": 5.035, "b": 6.596, "c": 10.745}, "sites": [["Mg", "2a", 0, 0, 0], ["Mg", "2a", 0, 0, 0.4972], ["Mg", "4d", 0, 0.2307, 0.2495], ["Mg", "4e", 0.5, 0.2493, 0.0747], ["Zn", "2b", 0.5, 0, 0.3318], ["Bi", "2b", 0.5, 0, 0.823]], "relaxed_in": "r²SCAN", "starting_structure": "a calculated one from the Alexandria database"}, "ground_state": {"method": "r²SCAN", "program": "dft", "energy_above_hull_meV_per_atom": 125, "magnetic_order": "none"}, "notes_on_the_results": {"notes": ["At Bi, a coarser mesh of k-points changes the gradient by 18%.", "By Löwdin's projections, Bi's p orbital along the axis of Vzz holds 1.56 electrons, and the two across it 1.53 each on average. These counts move charge from anions to cations, so they compare only between sites with like neighbours, and to about 0.03 electron. In our tests an imbalance of under 0.2 electron followed the gradient poorly.", "At Mg1, Mg2, Mg3, Mg4 and Zn, a coarser mesh of k-points may change the gradient by up to a quarter, or by 0.04 × 10²¹ V/m² where it is small.", "The remaining notes are on the crystal's structure and ground state.", "Another structure of this formula, one from the Materials Project in space group Amm2 too but with its atoms arranged differently, lies 6 meV per atom below the crystal."]}, "run_times": {"this_property": ["r²SCAN single point with electric field gradients, 2 runs (8 atoms, 800 eV cutoff): 51 s (1,100 k-points) and 1.8 min (2,160 k-points) on 16 vCPUs (Intel Xeon).", "r²SCAN single point (8 atoms, 512 k-points): 52 s on 4 vCPUs (Intel Xeon).", "Together these used 46 vCPU-minutes."]}}